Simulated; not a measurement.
{"formula": "C18H15Cl6NO5", "space_group": "P1", "property": "electric field gradients and quadrupole couplings", "method": {"name": "r²SCAN+rVV10", "program": "dft", "known_error": "In our tests on 74 crystals, 83 quadrupole couplings of various elements lay typically 10% from the measured ones, and within 25% four times in five, though small ones can be far off."}, "notes": ["The gradients are for atoms at rest. Vzz is the tensor's principal value of largest size. A coupling is the size of eQVzz/h, for the isotope's tabulated quadrupole moment Q (Stone, IAEA, INDC(NDS)-0833, 2021). A site's number counts its element's sites in the structure's order.", "Our tests had no ²H, and no ¹⁴N in a molecule. Where water or a CH₃, NH₃ or NH₄ group turns, a measured coupling is an average, and can be far smaller.", "The remaining notes are on the crystal's structure and ground state.", "In a crystal of molecules, the gap in r²SCAN+rVV10 was typically 35 to 45% narrower than by G₀W₀ in our tests."], "caution": "Some of these results are doubtful; see the notes after them.", "structure": {"cell": {"a": 7.177, "b": 7.045, "c": 10.805, "alpha": 99.06, "beta": 104.46, "gamma": 100.96}, "sites": [["C", "1a", 0, 0, 0], ["C", "1a", -0.0185, 0.4818, 0.5849], ["C", "1a", 0.0092, 0.4897, 0.7168], ["C", "1a", 0.0354, 0.9956, 0.8668], ["C", "1a", 0.0389, 0.0082, 0.2683], ["C", "1a", 0.0664, 0.0181, 0.4015], ["C", "1a", 0.1421, 0.5455, 0.5392], ["C", "1a", 0.1994, 0.0719, 0.2221], ["C", "1a", 0.1969, 0.5631, 0.8093], ["C", "1a", 0.2544, 0.0897, 0.4901], ["C", "1a", 0.3293, 0.6195, 0.6286], ["C", "1a", 0.3562, 0.6297, 0.7614], ["C", "1a", 0.3884, 0.1423, 0.3122], ["C", "1a", 0.3805, 0.6374, 0.1729], ["C", "1a", 0.4156, 0.1501, 0.4441], ["C", "1a", 0.408, 0.6362, 0.037], ["C", "1a", 0.5419, 0.4978, 0.018], ["C", "1a", 0.8693, 0.1423, 0.0161], ["H", "1a", 0.1018, 0.1443, 0.8595], ["H", "1a", 0.1372, 0.9023, 0.8555], ["H", "1a", 0.11, 0.4871, 0.9641], ["H", "1a", 0.2815, 0.7319, 0.1896], ["H", "1a", 0.3147, 0.4881, 0.1796], ["H", "1a", 0.4842, 0.7849, 0.0338], ["H", "1a", 0.504, 0.6909, 0.8273], ["H", "1a", 0.5218, 0.6934, 0.2485], ["H", "1a", 0.562, 0.203, 0.5128], ["H", "1a", 0.6015, 0.1674, 0.9611], ["H", "1a", 0.8096, 0.4768, 0.0752], ["H", "1a", 0.8354, 0.4266, 0.5161], ["H", "1a", 0.8965, 0.936, 0.789], ["H", "1a", 0.8909, 0.948, 0.2026], ["H", "1a", 0.9267, 0.8526, 0.0072], ["O", "1a", 0.1886, 0.0687, 0.0948], ["O", "1a", 0.4789, 0.3266, 0.9553], ["O", "1a", 0.681, 0.0615, 0.9611], ["O", "1a", 0.7295, 0.5795, 0.0805], ["O", "1a", 0.9391, 0.3179, 0.0696], ["N", "1a", 0.2177, 0.5763, 0.9403], ["Cl", "1a", 0.104, 0.5289, 0.3737], ["Cl", "1a", 0.293, 0.1073, 0.6554], ["Cl", "1a", 0.5328, 0.6997, 0.5759], ["Cl", "1a", 0.5914, 0.2195, 0.2579], ["Cl", "1a", 0.8045, 0.4085, 0.7699], ["Cl", "1a", 0.864, 0.939, 0.4551]], "relaxed_in": "r²SCAN+rVV10", "starting_structure": "a measured one from the Crystallography Open Database"}, "values": {"sites": {"C1": {"Vzz_1e21_V_per_m2": 3.99, "asymmetry": 0.34}, "C2": {"Vzz_1e21_V_per_m2": 2.19, "asymmetry": 0.22}, "C3": {"Vzz_1e21_V_per_m2": 3.55, "asymmetry": 0.51}, "C4": {"Vzz_1e21_V_per_m2": 1.53, "asymmetry": 0.07}, "C5": {"Vzz_1e21_V_per_m2": 1.34, "asymmetry": 0.37}, "C6": {"Vzz_1e21_V_per_m2": -2.82, "asymmetry": 0.97}, "C7": {"Vzz_1e21_V_per_m2": 2.99, "asymmetry": 0.61}, "C8": {"Vzz_1e21_V_per_m2": -2.81, "asymmetry": 0.42}, "C9": {"Vzz_1e21_V_per_m2": -2.08, "asymmetry": 0.68}, "C10": {"Vzz_1e21_V_per_m2": 2.75, "asymmetry": 0.85}, "C11": {"Vzz_1e21_V_per_m2": -2.95, "asymmetry": 0.95}, "C12": {"Vzz_1e21_V_per_m2": 1.13, "asymmetry": 0.34}, "C13": {"Vzz_1e21_V_per_m2": 3.2, "asymmetry": 0.74}, "C14": {"Vzz_1e21_V_per_m2": 1.55, "asymmetry": 0.11}, "C15": {"Vzz_1e21_V_per_m2": 2.2, "asymmetry": 0.24}, "C16": {"Vzz_1e21_V_per_m2": 2.3, "asymmetry": 0.55}, "C17": {"Vzz_1e21_V_per_m2": 4.15, "asymmetry": 0.86}, "C18": {"Vzz_1e21_V_per_m2": 4.16, "asymmetry": 0.77}, "H1": {"Vzz_1e21_V_per_m2": 2.79, "asymmetry": 0.06, "isotope": "2H", "quadrupole_coupling_size_MHz": 0.193, "highest_NQR_line_MHz": 0.147}, "H2": {"Vzz_1e21_V_per_m2": 2.84, "asymmetry": 0.03, "isotope": "2H", "quadrupole_coupling_size_MHz": 0.196, "highest_NQR_line_MHz": 0.148}, "H3": {"Vzz_1e21_V_per_m2": 3.52, "asymmetry": 0.21, "isotope": "2H", "quadrupole_coupling_size_MHz": 0.243, "highest_NQR_line_MHz": 0.195}, "H4": {"Vzz_1e21_V_per_m2": 2.83, "asymmetry": 0.03, "isotope": "2H", "quadrupole_coupling_size_MHz": 0.195, "highest_NQR_line_MHz": 0.148}, "H5": {"Vzz_1e21_V_per_m2": 2.76, "asymmetry": 0.04, "isotope": "2H", "quadrupole_coupling_size_MHz": 0.191, "highest_NQR_line_MHz": 0.145}, "H6": {"Vzz_1e21_V_per_m2": 2.58, "asymmetry": 0.05, "isotope": "2H", "quadrupole_coupling_size_MHz": 0.179, "highest_NQR_line_MHz": 0.136}, "H7": {"Vzz_1e21_V_per_m2": 2.91, "asymmetry": 0.11, "isotope": "2H", "quadrupole_coupling_size_MHz": 0.201, "highest_NQR_line_MHz": 0.156}, "H8": {"Vzz_1e21_V_per_m2": 2.8, "asymmetry": 0.04, "isotope": "2H", "quadrupole_coupling_size_MHz": 0.194, "highest_NQR_line_MHz": 0.147}, "H9": {"Vzz_1e21_V_per_m2": 2.88, "asymmetry": 0.08, "isotope": "2H", "quadrupole_coupling_size_MHz": 0.199, "highest_NQR_line_MHz": 0.153}, "H10": {"Vzz_1e21_V_per_m2": 2.08, "asymmetry": 0.17, "isotope": "2H", "quadrupole_coupling_size_MHz": 0.143, "highest_NQR_line_MHz": 0.114}, "H11": {"Vzz_1e21_V_per_m2": 2.39, "asymmetry": 0.16, "isotope": "2H", "quadrupole_coupling_size_MHz": 0.165, "highest_NQR_line_MHz": 0.13}, "H12": {"Vzz_1e21_V_per_m2": 2.88, "asymmetry": 0.08, "isotope": "2H", "quadrupole_coupling_size_MHz": 0.199, "highest_NQR_line_MHz": 0.153}, "H13": {"Vzz_1e21_V_per_m2": 2.79, "asymmetry": 0.04, "isotope": "2H", "quadrupole_coupling_size_MHz": 0.193, "highest_NQR_line_MHz": 0.146}, "H14": {"Vzz_1e21_V_per_m2": 2.89, "asymmetry": 0.11, "isotope": "2H", "quadrupole_coupling_size_MHz": 0.2, "highest_NQR_line_MHz": 0.155}, "H15": {"Vzz_1e21_V_per_m2": 2.56, "asymmetry": 0.07, "isotope": "2H", "quadrupole_coupling_size_MHz": 0.177, "highest_NQR_line_MHz": 0.136}, "O1": {"Vzz_1e21_V_per_m2": 17.7, "asymmetry": 0.68, "isotope": "17O", "quadrupole_coupling_size_MHz": 10.9, "highest_NQR_line_MHz": 3.05}, "O2": {"Vzz_1e21_V_per_m2": -13.0, "asymmetry": 0.32, "isotope": "17O", "quadrupole_coupling_size_MHz": 8.02, "highest_NQR_line_MHz": 2.36}, "O3": {"Vzz_1e21_V_per_m2": 12.0, "asymmetry": 0.14, "isotope": "17O", "quadrupole_coupling_size_MHz": 7.43, "highest_NQR_line_MHz": 2.22}, "O4": {"Vzz_1e21_V_per_m2": 12.3, "asymmetry": 0.24, "isotope": "17O", "quadrupole_coupling_size_MHz": 7.59, "highest_NQR_line_MHz": 2.25}, "O5": {"Vzz_1e21_V_per_m2": -13.0, "asymmetry": 0.35, "isotope": "17O", "quadrupole_coupling_size_MHz": 8.08, "highest_NQR_line_MHz": 2.37}, "N": {"Vzz_1e21_V_per_m2": -10.3, "asymmetry": 0.21, "isotope": "14N", "quadrupole_coupling_size_MHz": 5.07, "highest_NQR_line_MHz": 4.07}, "Cl1": {"Vzz_1e21_V_per_m2": 36.7, "asymmetry": 0.11, "Vzz_axis": "towards a neighbouring C", "isotope": "35Cl", "quadrupole_coupling_size_MHz": 72.4, "highest_NQR_line_MHz": 36.3}, "Cl2": {"Vzz_1e21_V_per_m2": 36.9, "asymmetry": 0.12, "Vzz_axis": "towards a neighbouring C", "isotope": "35Cl", "quadrupole_coupling_size_MHz": 72.9, "highest_NQR_line_MHz": 36.6}, "Cl3": {"Vzz_1e21_V_per_m2": 35.9, "asymmetry": 0.14, "Vzz_axis": "towards a neighbouring C", "isotope": "35Cl", "quadrupole_coupling_size_MHz": 71.0, "highest_NQR_line_MHz": 35.6}, "Cl4": {"Vzz_1e21_V_per_m2": 36.2, "asymmetry": 0.14, "Vzz_axis": "towards a neighbouring C", "isotope": "35Cl", "quadrupole_coupling_size_MHz": 71.4, "highest_NQR_line_MHz": 35.8}, "Cl5": {"Vzz_1e21_V_per_m2": 34.7, "asymmetry": 0.1, "Vzz_axis": "towards a neighbouring C", "isotope": "35Cl", "quadrupole_coupling_size_MHz": 68.6, "highest_NQR_line_MHz": 34.4}, "Cl6": {"Vzz_1e21_V_per_m2": 36.2, "asymmetry": 0.15, "Vzz_axis": "towards a neighbouring C", "isotope": "35Cl", "quadrupole_coupling_size_MHz": 71.5, "highest_NQR_line_MHz": 35.9}}}, "ground_state": {"method": "r²SCAN+rVV10", "program": "dft", "energy_above_hull_meV_per_atom": 242, "magnetic_order": "none"}, "notes_on_the_results": {"notes": ["By Löwdin's projections, Cl1's p orbital along the axis of Vzz holds 1.25 electrons, and the two across it 1.94 each on average; Cl2's p orbital along the axis of Vzz holds 1.25 electrons, and the two across it 1.93 each on average; Cl6's p orbital along the axis of Vzz holds 1.26 electrons, and the two across it 1.93 each on average. These counts move charge from anions to cations, so they compare only between sites with like neighbours, and to about 0.03 electron. In our tests such counts followed large changes of a gradient, but not always those of about 10%.", "Where the asymmetry is near 1, Vzz's sign and axis say little."]}, "run_times": {"this_property": ["r²SCAN+rVV10 single point with electric field gradients (45 atoms, 84 k-points): 32 s on 16 vCPUs (AMD EPYC).", "r²SCAN+rVV10 single point (45 atoms, 84 k-points): 50 s on 16 vCPUs (AMD EPYC).", "Together these used 22 vCPU-minutes."]}}